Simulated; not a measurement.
{"formula": "CrCoIr6", "space_group": "P-6m2", "property": "plasma frequency and Fermi velocity", "method": {"name": "r²SCAN", "program": "The DFT code and BoltzTraP2 26.3.1", "known_error": "In our tests on 28 metals, its plasma frequencies missed the measured ones by 13% in the median and were mostly too high, most of all in the magnets Fe and FeSn, at 1.7 and 2.6 times the measured."}, "notes": ["BoltzTraP2 interpolated the bands from 363 irreducible k-points. The sums over the Fermi surface are at 300 K, without spin–orbit coupling. The plasma frequency is Drude's, unscreened. All electrons are taken to have one mean free path λ, which isn't calculated. Correlations that make electrons heavier are left out.", "These are the figures of the magnetic order that is given, and can change much with that order.", "The remaining notes are on the crystal's structure and ground state.", "r²SCAN puts the magnetic metals Cr, Fe and Co too low in energy beside many of their compounds, so one that has been made can seem unstable, most of all where that element is among its competing phases.", "r²SCAN can give a metal moments that are too large, or that the real one lacks, and can choose the wrong order."], "values": {"plasma_frequency_eV": 5.7, "rms_fermi_velocity_1e5_m_per_s": 4.73, "resistivity_times_mean_free_path_1e-16_ohm_m2": 7.7, "lowest_plasma_frequency_eV": 5.61, "highest_plasma_frequency_eV": 5.88, "resistivity_times_mean_free_path_along_best_axis_1e-16_ohm_m2": 6.85, "resistivity_times_mean_free_path_along_worst_axis_1e-16_ohm_m2": 8.21, "spin_polarisation_of_current_percent": -34}, "structure": {"cell": {"a": 5.412, "c": 4.307}, "sites": [["Cr", "1a", 0, 0, 0], ["Co", "1d", "1/3", "2/3", 0.5], ["Ir", "3j", 0.4975, 0.5025, 0], ["Ir", "3k", 0.8344, 0.1656, 0.5]], "relaxed_in": "r²SCAN", "starting_structure": "a calculated one from the Open Quantum Materials Database"}, "ground_state": {"method": "r²SCAN", "program": "dft", "energy_above_hull_meV_per_atom": 57, "magnetic_order": "ferrimagnetic"}, "notes_on_the_results": {"notes": ["The plasma frequency is 5.61 eV in the ab plane and 5.88 along c, with a root mean square of 5.70.", "The resistivity times λ is 8.21 × 10⁻¹⁶ Ω m² in the ab plane and 6.85 along c, with a harmonic mean of 7.70.", "The mean plasma frequency is 3.28 eV for the majority spin and 4.66 eV for the minority spin, which add in squares. In these sums the two spins have 0.28 and 0.48 states per eV and atom, with root-mean-square velocities of 4.45 and 4.89 × 10⁵ m/s. With one relaxation time, the current's spin polarisation is 34%, in favour of the minority spin."]}, "run_times": {"this_property": ["r²SCAN single point with band energies, 5 runs (8 atoms, 972 k-points, spin-polarised): from 17 s (bands at 152 k-points) to 68 s (bands at 320 k-points) on 16 vCPUs, summing to 3.2 min.", "BoltzTraP2, band interpolation and Boltzmann transport, 3 runs (8 atoms): from 14 s (17 bands, 152 irreducible k-points) to 15 s (18 bands, 363 irreducible k-points) on 4 vCPUs (AMD EPYC), summing to 44 s.", "Together these used 54 vCPU-minutes."]}}